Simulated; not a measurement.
{"formula": "Sr2CrO4", "space_group": "Pna2_1", "property": "surface energy and band edges", "of": {"face": "(0 1 0)", "termination": "O, with half a plane of O at 0.14 Å and 2 O at 0.46 Å beneath it as cut"}, "method": {"name": "r²SCAN+U (U = 1 eV on Cr) on a slab", "program": "dft"}, "notes": ["The cut isn't flat, but goes round some atoms.", "The slab is bare and stoichiometric. A learned potential (PET-OMat) chose its cut and starting positions, from which r²SCAN+U relaxed it.", "The remaining notes are on the crystal's structure and ground state.", "In our tests on oxides, the gap in r²SCAN with a U missed measured ones by 0.5 eV on average, and was about as often too wide as too narrow.", "r²SCAN+U can choose the wrong magnetic order, or give one to a crystal that really has none."], "caution": "Some of these results are doubtful; see the notes after them.", "values": {"surface_energy_J_per_m2": null, "ionisation_energy_eV": null, "electron_affinity_eV": null}, "structure": {"cell": {"a": 14.157, "b": 5.809, "c": 10.014}, "sites": [["Sr", "4a", 0.0477, 0.2282, 0], ["Sr", "4a", 0.1199, 0.1908, 0.3641], ["Sr", "4a", 0.1301, 0.7219, 0.7755], ["Sr", "4a", 0.2048, 0.6903, 0.1389], ["Cr", "4a", 0.0245, 0.2755, 0.65], ["Cr", "4a", 0.2286, 0.6954, 0.4917], ["O", "4a", 0.0129, 0.054, 0.7671], ["O", "4a", 0.0302, 0.475, 0.22], ["O", "4a", 0.0453, 0.7798, 0.0056], ["O", "4a", 0.1225, 0.8422, 0.5258], ["O", "4a", 0.1386, 0.3634, 0.5996], ["O", "4a", 0.1997, 0.14, 0.135], ["O", "4a", 0.2061, 0.445, 0.9295], ["O", "4a", 0.2558, -0.0007, 0.8579]], "relaxed_in": "r²SCAN+U (U = 1 eV on Cr)", "starting_structure": "a measured one from the Crystallography Open Database", "slab": {"atoms": 112, "thickness_A": 11.6, "surface_cell": {"a": 10.01, "b": 14.16, "gamma": 90.0}}}, "ground_state": {"method": "r²SCAN+U", "program": "dft", "energy_above_hull_meV_per_atom": 0, "magnetic_order": "antiferromagnetic", "kind_of_order_is_decided_in_this_method": false}, "notes_on_the_results": {"notes": ["More than 3.5 Å below the face, neighbouring atoms move 0.5 Å against each other as the slab relaxes, so it may no longer be a piece of this crystal. So its figures are unreliable, and none is given as a value.", "The cut breaks 19.8 Sr–O (2.47 to 2.92 Å) and 1.4 Cr–O (2.55 Å) bonds per nm², besides 4.2 Sr–O (3.20 to 3.25 Å) contacts, for the two new faces together.", "In the slab, the orbitals that have a U started from the crystal's own filling. The free atoms were slightly shaken. Some or all of the outer Cr ions ended in another filling than the crystal's. The outer ions' other fillings weren't searched, and one may lie lower.", "The remaining notes are on the crystal's structure and ground state.", "The magnetic order is undecided, since the lowest states are too close to rank with confidence."], "on_the_method": {"known_error": "None applies, since it gives no value."}}, "run_times": {"this_property": ["The learned potential PET-OMat, first guess at the structure, which DFT may not use (56 atoms): 22 s on 4 vCPUs (AMD EPYC).", "The learned potential PET-OMat, screening and relaxations of candidate slabs, 7 runs: from 9 s (at most 96 atoms) to 19 min (at most 200 atoms, 11 faces) on 16 vCPUs (AMD EPYC), summing to 29 min.", "r²SCAN+U relaxation in a fixed cell, 12 runs (spin-polarised): from 71 s (56 atoms, 16 k-points, 6 steps) to 13 min (168 atoms, 8 k-points, cell with vacuum, 7 steps) on 16 vCPUs, summing to 49 min.", "r²SCAN+U relaxation in a fixed cell (168 atoms, 21 k-points, spin-polarised, cell with vacuum, 6 steps): 43 min on 32 vCPUs (Intel Xeon).", "r²SCAN+U single point, 22 runs (spin-polarised): from 30 s (56 atoms, 6 k-points, cell with vacuum) to 17 min (56 atoms, 320 k-points) on 16 vCPUs, summing to 87 min.", "r²SCAN+U single point, 4 runs (spin-polarised, cell with vacuum): from 14 min (112 atoms, 60 k-points) to 30 min (168 atoms, 40 k-points) on 32 vCPUs, summing to 86 min.", "r²SCAN+U single point with band energies, 3 runs (spin-polarised): from 21 s (56 atoms, 8 k-points, bands at 1 k-point) to 8.9 min (112 atoms, 15 k-points, bands at 22 k-points, cell with vacuum) on 16 vCPUs (AMD EPYC), summing to 15 min.", "r²SCAN+U single point with band energies (168 atoms, 40 k-points, bands at 22 k-points, spin-polarised, cell with vacuum): 1.9 h on 32 vCPUs (Intel Xeon).", "HSE06 single point with band energies (56 atoms, 8 k-points, bands at 2 k-points, spin-polarised): 3.4 min on 32 vCPUs (Intel Xeon).", "HSE06 single point, 2 runs (56 atoms, 6 k-points, spin-polarised, cell with vacuum): 63 to 90 min each on 16 vCPUs (AMD EPYC).", "HSE06 single point (112 atoms, 8 k-points, spin-polarised, cell with vacuum): 8.5 h on 32 vCPUs (Intel Xeon).", "Together these used 492 vCPU-hours.", "These runs were for 5 cuts of its faces together."]}}